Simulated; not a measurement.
{"material": "amorphous Ga₀.₇Al₀.₃O₁.₅ on 4H-SiC", "family": "amorphous insulators on GaN and silicon carbide", "design": {"channel": "4H-SiC", "host": "Ga", "guest": "Al", "share": 0.3, "nitrogen": 0}, "what": "one cell of amorphous Ga₀.₇Al₀.₃O₁.₅", "formula": "Al15Ga35O75", "method": "Quenched from the melt with the learned potential PET-MAD, which also gave the vibrations, and relaxed with its cell in r²SCAN (our DFT code). The gap with vibrations is from one snapshot, so its difference from the gap at rest is noisy. A gap is at Γ. It passes over one filled level for every 20 anions, and up to as many empty ones that are spread over fewer than ten atoms. The optical permittivity is from r²SCAN in VASP.", "check_against_measurements": {"summary": "Barriers for holes were compared with 18 photoemission values from three groups, mostly of simple oxides on GaN. A change of insulator within one group's values was 0.63 eV off, against 1.03 eV for predicting no change, but among the metal oxides alone it was hardly better than predicting no change. Barriers for electrons failed the same check (1.6 eV off, no better than no change), and oxynitrides, the interface's own dipole and the other properties are unchecked.", "properties": {"barrier for holes": {"bar": "missed, with an error in a change of 0.63 eV, where 0.5 was allowed and predicting no change gives 1.03", "least_change_taken_as_resolved": "0.65 eV"}}, "failed": {"barrier for electrons": "an error in a change of 1.63 eV, against a bar of 0.50 and 1.60 for predicting no change"}}, "known_limit": "Against 12 measured cases on GaN and SiC, ten of this method's conduction edges were within about 0.8 eV, as often high as low. MgO's was about 3 eV too low, and that of an oxide of Al and Ti 1.5 eV too high. So a change in the barrier for electrons between insulators was no better than predicting none.", "caveats": ["By our own rule, a cell is partly crystallised if its cations' strongest Bragg peak is over half a perfect crystal's. Glassy ones have 0.15 to 0.4 of it, and some lie between.", "The hybrid's gaps of these glasses can miss those of real films by about 2 eV either way. Silica's is 9.9 eV against a measured 8.9 (Afanas'ev and Stesmans, 2000), and MgO's barriers on GaN are 2.3 eV for holes and 0.1 for electrons, against a measured 1.2 and 2.8 (Supardan and colleagues, 2019)."], "quench_ps": 15.0, "partly_crystallised": false, "density_g_cm3": 4.338, "optical_permittivity_zz": 3.157, "gap_ev": {"r2scan": 2.748, "hse06": 3.894, "dielectric_dependent_pbe0": 5.307, "dielectric_dependent_pbe0_with_vibrations": 5.206}, "cations": {"Al": {"anions_around": 4.267, "median_bond_angstrom": 1.789}, "Ga": {"anions_around": 4.429, "median_bond_angstrom": 1.88}}, "largest_force_left_ev_angstrom": 0.026, "structure_from_learned_potential": {"lattice_angstrom": [[11.571, 0.0, 0.0], [0.0, 11.571, 0.0], [0.0, 0.0, 11.571]], "sites_fractional": [["Al", 0.4422, 0.943, 0.4053], ["O", 0.757, 0.3562, 0.6662], ["O", 0.4408, 0.6166, 0.4088], ["O", 0.8804, 0.4231, 0.3885], ["Ga", 0.6256, 0.1332, 0.469], ["O", 0.3099, 0.8617, 0.3946], ["O", 0.2663, 0.445, 0.6337], ["Al", 0.1483, 0.6588, 0.4577], ["O", 0.0028, 0.3681, 0.7787], ["Ga", 0.8816, 0.7761, 0.2529], ["Ga", 0.0678, 0.4001, 0.9269], ["O", 0.8629, 0.321, 0.1706], ["O", 0.132, 0.4627, 0.0928], ["Al", 0.0271, 0.4079, 0.4404], ["O", 0.2272, 0.2195, 0.6144], ["Ga", 0.1571, 0.1609, 0.0587], ["O", 0.9317, 0.9418, 0.547], ["O", 0.8272, 0.0455, 0.7097], ["O", 0.9805, 0.9394, 0.8144], ["O", 0.676, 0.9567, 0.9368], ["O", 0.0969, 0.0208, 0.0011], ["Ga", 0.9883, 0.6367, 0.752], ["O", 0.1065, 0.3245, 0.3347], ["Ga", 0.5088, 0.9815, 0.935], ["O", 0.8516, 0.1101, 0.9409], ["Ga", 0.7597, 0.9203, 0.0711], ["O", 0.0303, 0.2481, 0.985], ["O", 0.3519, 0.4433, 0.2399], ["Ga", 0.4584, 0.3317, 0.3177], ["O", 0.2499, 0.702, 0.5679], ["Al", 0.3427, 0.2664, 0.8717], ["Ga", 0.0246, 0.9688, 0.1437], ["O", 0.7061, 0.1948, 0.3451], ["Al", 0.9438, 0.7914, 0.524], ["Ga", 0.8065, 0.5636, 0.3729], ["O", 0.4228, 0.8525, 0.9811], ["Ga", 0.199, 0.6711, 0.9237], ["Ga", 0.8692, 0.2369, 0.0341], ["O", 0.6934, 0.5606, 0.0157], ["O", 0.2877, 0.157, 0.9609], ["Ga", 0.8264, 0.289, 0.3235], ["Ga", 0.2554, 0.4968, 0.7745], ["Ga", 0.0041, 0.0826, 0.8867], ["O", 0.4949, 0.0689, 0.0641], ["O", 0.2273, 0.367, 0.8686], ["Ga", 0.1927, 0.8113, 0.6822], ["O", 0.041, 0.7377, 0.6411], ["Al", 0.988, 0.0023, 0.6743], ["O", 0.9242, 0.1646, 0.3655], ["Ga", 0.2393, 0.072, 0.5639], ["O", 0.3857, 0.017, 0.5514], ["O", 0.7247, 0.0021, 0.4598], ["O", 0.1488, 0.959, 0.6346], ["O", 0.0628, 0.5433, 0.475], ["Ga", 0.3804, 0.7397, 0.4886], ["O", 0.3135, 0.7029, 0.1393], ["Ga", 0.7623, 0.9395, 0.6037], ["O", 0.4501, 0.0307, 0.7963], ["Al", 0.6052, 0.3001, 0.9197], ["O", 0.6226, 0.9703, 0.6843], ["O", 0.5916, 0.4275, 0.84], ["O", 0.1023, 0.7058, 0.0402], ["Al", 0.6662, 0.6481, 0.1395], ["O", 0.8043, 0.7779, 0.6095], ["Al", 0.7617, 0.6353, 0.6214], ["O", 0.0723, 0.7918, 0.4288], ["Ga", 0.1628, 0.7266, 0.1992], ["Al", 0.741, 0.0606, 0.8339], ["O", 0.1439, 0.8849, 0.2152], ["O", 0.503, 0.8372, 0.5099], ["O", 0.2221, 0.6397, 0.3232], ["O", 0.7186, 0.0278, 0.187], ["O", 0.5673, 0.7007, 0.8951], ["O", 0.0628, 0.1189, 0.1907], ["O", 0.9944, 0.328, 0.5658], ["O", 0.9274, 0.479, 0.0009], ["O", 0.1584, 0.7978, 0.8409], ["O", 0.4178, 0.2588, 0.7398], ["O", 0.1581, 0.0678, 0.4142], ["O", 0.5124, 0.4418, 0.5972], ["O", 0.5838, 0.4244, 0.3379], ["Ga", 0.4001, 0.2013, 0.0844], ["Ga", 0.8115, 0.0449, 0.3315], ["O", 0.0398, 0.1363, 0.7396], ["Ga", 0.5582, 0.0638, 0.216], ["Ga", 0.4283, 0.7444, 0.8548], ["Ga", 0.7886, 0.4489, 0.0862], ["O", 0.9958, 0.6666, 0.2176], ["O", 0.7327, 0.3199, 1.0], ["O", 0.8906, 0.5525, 0.6573], ["Ga", 0.1598, 0.9119, 0.3744], ["Ga", 0.439, 0.8042, 0.135], ["O", 0.5758, 0.1998, 0.5948], ["O", 0.3732, 0.8127, 0.7226], ["O", 0.6701, 0.5809, 0.7241], ["O", 0.5228, 0.6681, 0.179], ["O", 0.7629, 0.5543, 0.2185], ["O", 0.9169, 0.697, 0.8759], ["O", 0.9191, 0.8866, 0.0484], ["O", 0.3327, 0.6097, 0.8672], ["O", 0.4962, 0.2234, 0.2089], ["Al", 0.5273, 0.1453, 0.724], ["Ga", 0.3744, 0.3322, 0.5932], ["O", 0.9172, 0.932, 0.2731], ["O", 0.1118, 0.5574, 0.836], ["Ga", 0.9992, 0.8227, 0.9155], ["O", 0.7001, 0.5752, 0.4927], ["Al", 0.0734, 0.17, 0.3325], ["O", 0.8605, 0.7137, 0.3991], ["Ga", 0.0961, 0.2738, 0.6803], ["Al", 0.6314, 0.4295, 0.691], ["Ga", 0.0136, 0.5755, 0.0896], ["Al", 0.8969, 0.398, 0.6678], ["O", 0.7465, 0.7788, 0.1548], ["O", 0.3747, 0.294, 0.4423], ["O", 0.6337, 0.1739, 0.8358], ["O", 0.2559, 0.2413, 0.1596], ["O", 0.4792, 0.9113, 0.2431], ["Al", 0.6355, 0.5731, 0.8739], ["O", 0.4606, 0.2978, 0.9695], ["Ga", 0.5531, 0.5123, 0.4609], ["O", 0.5167, 0.0698, 0.373], ["Ga", 0.472, 0.9224, 0.6559], ["Ga", 0.2066, 0.3833, 0.2127], ["Ga", 0.3783, 0.6001, 0.2568]]}, "structure_after_r2scan": {"lattice_angstrom": [[11.453, 0.24, -0.005], [0.24, 11.784, -0.075], [-0.005, -0.075, 11.479]], "sites_fractional": [["Al", 0.4399, 0.939, 0.4042], ["O", 0.7627, 0.3568, 0.6717], ["O", 0.4455, 0.6143, 0.4033], ["O", 0.8785, 0.4251, 0.3907], ["Ga", 0.6164, 0.1319, 0.4679], ["O", 0.309, 0.8582, 0.3919], ["O", 0.2802, 0.4394, 0.6296], ["Al", 0.1488, 0.6568, 0.4542], ["O", 0.0041, 0.3669, 0.7835], ["Ga", 0.8832, 0.7834, 0.2564], ["Ga", 0.0696, 0.3967, 0.9322], ["O", 0.8546, 0.3224, 0.1743], ["O", 0.1326, 0.458, 0.0997], ["Al", 0.0278, 0.4091, 0.4411], ["O", 0.2239, 0.2113, 0.6199], ["Ga", 0.1593, 0.1605, 0.0624], ["O", 0.9256, 0.939, 0.549], ["O", 0.8188, 0.0376, 0.7171], ["O", 0.9841, 0.9396, 0.8177], ["O", 0.6759, 0.9585, 0.9384], ["O", 0.1053, 0.0215, 0.0032], ["Ga", 0.9885, 0.6383, 0.75], ["O", 0.108, 0.3212, 0.337], ["Ga", 0.5027, 0.9778, 0.936], ["O", 0.8555, 0.1086, 0.9511], ["Ga", 0.761, 0.9208, 0.0734], ["O", 0.031, 0.2483, 0.9878], ["O", 0.358, 0.4419, 0.236], ["Ga", 0.47, 0.3329, 0.3141], ["O", 0.2516, 0.6997, 0.5645], ["Al", 0.3433, 0.2665, 0.8711], ["Ga", 0.0273, 0.9714, 0.1432], ["O", 0.7017, 0.1962, 0.3497], ["Al", 0.9407, 0.7914, 0.5248], ["Ga", 0.8133, 0.5703, 0.3726], ["O", 0.4185, 0.8532, 0.9823], ["Ga", 0.1986, 0.6639, 0.9206], ["Ga", 0.8705, 0.2392, 0.037], ["O", 0.6934, 0.5628, 0.0148], ["O", 0.2865, 0.1626, 0.9591], ["Ga", 0.8139, 0.2959, 0.3293], ["Ga", 0.2587, 0.4922, 0.7699], ["Ga", 0.0093, 0.0795, 0.8889], ["O", 0.486, 0.0631, 0.067], ["O", 0.229, 0.3716, 0.8714], ["Ga", 0.1912, 0.8083, 0.6818], ["O", 0.0397, 0.7363, 0.6397], ["Al", 0.9817, 0.9988, 0.6767], ["O", 0.9202, 0.171, 0.3671], ["Ga", 0.2299, 0.0675, 0.5664], ["O", 0.3786, 0.0136, 0.5479], ["O", 0.7236, 0.0051, 0.4577], ["O", 0.1438, 0.9544, 0.6348], ["O", 0.0629, 0.5445, 0.464], ["Ga", 0.3816, 0.7376, 0.4837], ["O", 0.3151, 0.701, 0.1337], ["Ga", 0.7561, 0.9415, 0.6029], ["O", 0.4468, 0.0305, 0.798], ["Al", 0.605, 0.3035, 0.9151], ["O", 0.6078, 0.986, 0.6665], ["O", 0.5876, 0.432, 0.8396], ["O", 0.1013, 0.6965, 0.0393], ["Al", 0.6717, 0.6536, 0.1389], ["O", 0.7978, 0.7803, 0.6125], ["Al", 0.7589, 0.6399, 0.6229], ["O", 0.0708, 0.7908, 0.4281], ["Ga", 0.163, 0.7265, 0.196], ["Al", 0.7454, 0.0635, 0.848], ["O", 0.1443, 0.8823, 0.2143], ["O", 0.5014, 0.833, 0.5101], ["O", 0.2252, 0.6395, 0.3192], ["O", 0.7167, 0.0274, 0.1888], ["O", 0.5665, 0.7054, 0.8906], ["O", 0.0617, 0.1191, 0.1917], ["O", 0.9975, 0.3339, 0.5675], ["O", 0.9301, 0.4812, 0.0033], ["O", 0.1584, 0.7925, 0.8422], ["O", 0.4215, 0.2556, 0.7413], ["O", 0.1506, 0.0638, 0.4155], ["O", 0.5216, 0.443, 0.5918], ["O", 0.5979, 0.42, 0.3343], ["Ga", 0.4026, 0.2029, 0.0843], ["Ga", 0.8117, 0.0524, 0.3333], ["O", 0.0277, 0.1337, 0.739], ["Ga", 0.554, 0.0589, 0.2168], ["Ga", 0.4215, 0.7452, 0.8556], ["Ga", 0.7892, 0.4502, 0.0854], ["O", 0.9972, 0.671, 0.2198], ["O", 0.7365, 0.3251, 0.9918], ["O", 0.891, 0.5547, 0.6565], ["Ga", 0.1552, 0.9091, 0.3759], ["Ga", 0.4366, 0.8022, 0.1358], ["O", 0.5657, 0.206, 0.5924], ["O", 0.3679, 0.8153, 0.7225], ["O", 0.6705, 0.5804, 0.7245], ["O", 0.5262, 0.6689, 0.1792], ["O", 0.7701, 0.56, 0.2173], ["O", 0.9124, 0.7025, 0.8723], ["O", 0.923, 0.8894, 0.0486], ["O", 0.3368, 0.6076, 0.8617], ["O", 0.5051, 0.2222, 0.206], ["Al", 0.5323, 0.1353, 0.7208], ["Ga", 0.3963, 0.3285, 0.5912], ["O", 0.9188, 0.936, 0.2743], ["O", 0.1136, 0.5581, 0.8283], ["Ga", 0.9978, 0.8207, 0.9141], ["O", 0.7021, 0.5813, 0.4911], ["Al", 0.0705, 0.1715, 0.3343], ["O", 0.8588, 0.7192, 0.4006], ["Ga", 0.0904, 0.265, 0.6836], ["Al", 0.6355, 0.4333, 0.6917], ["Ga", 0.0148, 0.5738, 0.0955], ["Al", 0.8998, 0.4036, 0.6715], ["O", 0.7492, 0.7818, 0.154], ["O", 0.3836, 0.2979, 0.4373], ["O", 0.6346, 0.1733, 0.8366], ["O", 0.2587, 0.2377, 0.1649], ["O", 0.4787, 0.9075, 0.2434], ["Al", 0.6318, 0.5748, 0.8741], ["O", 0.4616, 0.297, 0.9703], ["Ga", 0.5614, 0.5122, 0.456], ["O", 0.5093, 0.0656, 0.3731], ["Ga", 0.4628, 0.9221, 0.6546], ["Ga", 0.2117, 0.3801, 0.2193], ["Ga", 0.3809, 0.5973, 0.2509]]}, "run_times": ["r²SCAN and HSE06 on the channel's crystal in our DFT code (8 atoms): 8 s on 16 vCPUs (Intel Xeon).", "melt, quench and vibrations of the glass with PET-MAD, 6 runs (125 atoms): 1,262 to 3,240 s each on 4 vCPUs (AMD EPYC, Intel Xeon).", "r²SCAN relaxation of the glass in our DFT code, 6 runs (125 atoms): 113 to 561 s each on 16 vCPUs (AMD EPYC, Intel Xeon).", "levels of the glass in our DFT code, once with HSE06 and twice with dielectric-dependent PBE0, 6 runs (125 atoms): 274 to 1,217 s each on 16 vCPUs (AMD EPYC, Intel Xeon).", "melt and quench of the insulator on the channel with PET-MAD, 10 runs (295 atoms): 711 to 2,406 s each on 16 vCPUs (AMD EPYC, Intel Xeon).", "r²SCAN relaxation of the stack in our DFT code, 10 runs (391 atoms): 195 to 609 s each on 16 vCPUs (AMD EPYC, Intel Xeon)."]}